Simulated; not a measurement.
{"series": "H that leaves one passivated site, to end in a nearby bond (at H102, a dangling bond on Ge, backed by three Ge) in a stack of GeO₂ on Ge(001), by the charge", "what_changes": "the charge", "about": "These values are gathered from the members' own records, and the series may have further members that aren't given here. A pair of members is compared in the methods that have both. The methods disagree on it if two put it in opposite orders, each by more than any stated margin, and it's otherwise too close to tell if one is within that margin. Signs are counted likewise. A percentage is null where the mean size is within the margin. Agreement between methods doesn't show that they're right.", "quantities": [{"quantity": "the reverse barrier, in eV", "methods_and_checks": [{"for": ["−1", "+1"], "about": "Plane-wave PAW DFT, with waves that fade out about a cutoff of 510 eV and end at 561, the one k-point (¼, ¼, ¼) and 0.01 eV of Gaussian smearing. A learned potential proposed each route, and r²SCAN and HSE06 each relaxed its ends and its elastic band, unless a member's note says otherwise. The other hybrids are single points on HSE06's path, and the other functionals on r²SCAN's. Each member has its own lowest route, so the partner atoms can differ, as well as what the series changes. A route has a start and an end. Each is this route's own local minimum, with the reactants or the products side by side, and their lowest form can lie well under it. Against 10 measured activation energies of H₂'s reaction with dangling bonds and of the H's loss, with zero-point terms, HSE06 was 0.35 eV off on average (16% of their size). That missed our marks, but beat predicting no change between like cases. The others' mean misses were: HISS 0.36 eV (17%), r²SCAN 0.39 eV (18%). At the Si and Ge of a channel, its barriers counted from H₂ in the gas were on average 0.33 eV too low (21%), and its energies to free an H atom 0.48 eV too high (18%). Some of the measured barriers count from H₂ dissolved in the oxide, which could move that first error by 0.1 eV (6%) either way. Those are all in Si, SiGe, SiC or SiO₂, and no other material's, passivant's or step's energy was checked. For GeO₂ on Ge(001), the HSE06 barrier for holes from Ge into amorphous GeO₂, as a mean over its interfaces, is 0.64 eV (16%) under the median of 3 laboratories' measurements, which span 0.9 eV. "}, {"for": ["no added charge"], "about": "Plane-wave PAW DFT, with waves that fade out about a cutoff of 510 eV and end at 561, the one k-point (¼, ¼, ¼) and 0.01 eV of Gaussian smearing. A learned potential proposed each route, and r²SCAN and HSE06 each relaxed its ends and its elastic band, unless a member's note says otherwise. The other hybrids are single points on HSE06's path, and the other functionals on r²SCAN's. Each member has its own lowest route, so the partner atoms can differ, as well as what the series changes. A route has a start and an end. Each is this route's own local minimum, with the reactants or the products side by side, and their lowest form can lie well under it. Against 10 measured activation energies of H₂'s reaction with dangling bonds and of the H's loss, with zero-point terms, HSE06 was 0.35 eV off on average (16% of their size). That missed our marks, but beat predicting no change between like cases. The others' mean misses were: HISS 0.36 eV (17%), r²SCAN 0.39 eV (18%). At the Si and Ge of a channel, its barriers counted from H₂ in the gas were on average 0.33 eV too low (21%), and its energies to free an H atom 0.48 eV too high (18%). Some of the measured barriers count from H₂ dissolved in the oxide, which could move that first error by 0.1 eV (6%) either way. Those are all in Si, SiGe, SiC or SiO₂, and no other material's, passivant's or step's energy was checked."}], "members": [{"member": "−1", "note": "It breaks Ge3–Ge11 and Ge4–H194. It forms Ge3–H194. In HSE06 and r²SCAN H194 ends on Ge3 alone, and not midway in a bond. In r²SCAN another route's end, with the products placed otherwise, lies 0.48 eV under this one's, so the barrier from there is that much higher.", "HSE06": 0.28, "HISS": 0.31, "r²SCAN": 0.31}, {"member": "no added charge", "note": "It breaks Ge3–Ge12 and Ge4–H194. It forms Ge3–H194 and Ge12–H194. In HSE06 and r²SCAN an atom over 5 Å away moves by over 0.4 Å between the ends, so the energies may include a change in the stack itself. In HSE06 the path passes a well of at least 0.33 eV, so it is more than one step, and only one of its tops was climbed. In r²SCAN the path passes a well of at least 0.26 eV, so it is more than one step, and only one of its tops was climbed. In r²SCAN another route's end, with the products placed otherwise, lies 0.15 eV under this one's, so the barrier from there is that much higher.", "HSE06": 0.5, "HISS": 0.57, "r²SCAN": 0.49, "RPBE": 0.43}, {"member": "+1", "note": "It breaks Ge3–Ge12 and Ge4–H194. It forms Ge3–H194 and Ge12–H194. In r²SCAN the path passes a well of at least 0.22 eV, so it is more than one step, and only one of its tops was climbed. The hybrids' values are single points on r²SCAN's path. In r²SCAN another route's end, with the products placed otherwise, lies 0.20 eV under this one's, so the barrier from there is that much higher. In HSE06, HISS and r²SCAN throughout the step a carrier stays in the stack's own bands, or on atoms further from the site, so the reacting atoms have another charge than the cell's, and the energies have no correction.", "HSE06": 0.48, "HISS": 0.56, "r²SCAN": 0.49}], "agreement": {"margin": 0.05, "all methods": {"on_each_member's_sign": {"agree": 3, "disagree": 0}, "on_each_pair's_order": {"agree": 2, "disagree": 0, "too_close_to_tell": 1}}, "HISS against HSE06": {"on_each_member's_sign": {"agree": 3, "disagree": 0}, "on_each_pair's_order": {"agree": 2, "disagree": 0, "too_close_to_tell": 1}, "mean_difference": 0.06, "mean_absolute_difference_as_percent_of_the_mean_size": 14.3, "mean_absolute_difference_in_changes_between_members_as_percent_of_their_mean_size": 22.7}, "r²SCAN against HSE06": {"on_each_member's_sign": {"agree": 3, "disagree": 0}, "on_each_pair's_order": {"agree": 2, "disagree": 0, "too_close_to_tell": 1}, "mean_difference": 0.01, "mean_absolute_difference_as_percent_of_the_mean_size": 4.0, "mean_absolute_difference_in_changes_between_members_as_percent_of_their_mean_size": 18.2}}}, {"quantity": "the top's height over the separated reactants, with the site neutral, any molecule in the gas and any carrier at the band edge of Ge, in eV", "methods_and_checks": [{"for": ["−1"], "about": "Plane-wave PAW DFT, with waves that fade out about a cutoff of 510 eV and end at 561, the one k-point (¼, ¼, ¼) and 0.01 eV of Gaussian smearing. A learned potential proposed each route, and r²SCAN and HSE06 each relaxed its ends and its elastic band, unless a member's note says otherwise. The other hybrids are single points on HSE06's path, and the other functionals on r²SCAN's. Each member has its own lowest route, so the partner atoms can differ, as well as what the series changes. A route has a start and an end. Each is this route's own local minimum, with the reactants or the products side by side, and their lowest form can lie well under it. Against 10 measured activation energies of H₂'s reaction with dangling bonds and of the H's loss, with zero-point terms, HSE06 was 0.35 eV off on average (16% of their size). That missed our marks, but beat predicting no change between like cases. The others' mean misses were: HISS 0.36 eV (17%), r²SCAN 0.39 eV (18%). At the Si and Ge of a channel, its barriers counted from H₂ in the gas were on average 0.33 eV too low (21%), and its energies to free an H atom 0.48 eV too high (18%). Some of the measured barriers count from H₂ dissolved in the oxide, which could move that first error by 0.1 eV (6%) either way. Those are all in Si, SiGe, SiC or SiO₂, and no other material's, passivant's or step's energy was checked. For GeO₂ on Ge(001), the HSE06 barrier for holes from Ge into amorphous GeO₂, as a mean over its interfaces, is 0.64 eV (16%) under the median of 3 laboratories' measurements, which span 0.9 eV. "}, {"for": ["no added charge"], "about": "Plane-wave PAW DFT, with waves that fade out about a cutoff of 510 eV and end at 561, the one k-point (¼, ¼, ¼) and 0.01 eV of Gaussian smearing. A learned potential proposed each route, and r²SCAN and HSE06 each relaxed its ends and its elastic band, unless a member's note says otherwise. The other hybrids are single points on HSE06's path, and the other functionals on r²SCAN's. Each member has its own lowest route, so the partner atoms can differ, as well as what the series changes. A route has a start and an end. Each is this route's own local minimum, with the reactants or the products side by side, and their lowest form can lie well under it. Against 10 measured activation energies of H₂'s reaction with dangling bonds and of the H's loss, with zero-point terms, HSE06 was 0.35 eV off on average (16% of their size). That missed our marks, but beat predicting no change between like cases. The others' mean misses were: HISS 0.36 eV (17%), r²SCAN 0.39 eV (18%). At the Si and Ge of a channel, its barriers counted from H₂ in the gas were on average 0.33 eV too low (21%), and its energies to free an H atom 0.48 eV too high (18%). Some of the measured barriers count from H₂ dissolved in the oxide, which could move that first error by 0.1 eV (6%) either way. Those are all in Si, SiGe, SiC or SiO₂, and no other material's, passivant's or step's energy was checked."}], "members": [{"member": "−1", "note": "It breaks Ge3–Ge11 and Ge4–H194. It forms Ge3–H194. In HSE06 and r²SCAN H194 ends on Ge3 alone, and not midway in a bond. In r²SCAN another route's end, with the products placed otherwise, lies 0.48 eV under this one's, so the barrier from there is that much higher.", "HSE06": 1.68, "HISS": 1.89, "r²SCAN": 1.72}, {"member": "no added charge", "note": "It breaks Ge3–Ge12 and Ge4–H194. It forms Ge3–H194 and Ge12–H194. In HSE06 and r²SCAN an atom over 5 Å away moves by over 0.4 Å between the ends, so the energies may include a change in the stack itself. In HSE06 the path passes a well of at least 0.33 eV, so it is more than one step, and only one of its tops was climbed. In r²SCAN the path passes a well of at least 0.26 eV, so it is more than one step, and only one of its tops was climbed. In r²SCAN another route's end, with the products placed otherwise, lies 0.15 eV under this one's, so the barrier from there is that much higher.", "HSE06": 1.77, "HISS": 2.04, "r²SCAN": 1.63, "RPBE": 1.34}], "agreement": {"margin": 0.05, "all methods": {"on_each_member's_sign": {"agree": 2, "disagree": 0}, "on_each_pair's_order": {"agree": 0, "disagree": 1}}, "HISS against HSE06": {"on_each_member's_sign": {"agree": 2, "disagree": 0}, "on_each_pair's_order": {"agree": 1, "disagree": 0}, "mean_difference": 0.24, "mean_absolute_difference_as_percent_of_the_mean_size": 13.9, "mean_absolute_difference_in_changes_between_members_as_percent_of_their_mean_size": 66.7}, "r²SCAN against HSE06": {"on_each_member's_sign": {"agree": 2, "disagree": 0}, "on_each_pair's_order": {"agree": 0, "disagree": 1}, "mean_difference": -0.05, "mean_absolute_difference_as_percent_of_the_mean_size": 5.2, "mean_absolute_difference_in_changes_between_members_as_percent_of_their_mean_size": 200.0}}}, {"quantity": "the barrier from the start, in eV", "methods_and_checks": [{"for": ["no added charge"], "about": "Plane-wave PAW DFT, with waves that fade out about a cutoff of 510 eV and end at 561, the one k-point (¼, ¼, ¼) and 0.01 eV of Gaussian smearing. A learned potential proposed each route, and r²SCAN and HSE06 each relaxed its ends and its elastic band, unless a member's note says otherwise. The other hybrids are single points on HSE06's path, and the other functionals on r²SCAN's. Each member has its own lowest route, so the partner atoms can differ, as well as what the series changes. A route has a start and an end. Each is this route's own local minimum, with the reactants or the products side by side, and their lowest form can lie well under it. Against 10 measured activation energies of H₂'s reaction with dangling bonds and of the H's loss, with zero-point terms, HSE06 was 0.35 eV off on average (16% of their size). That missed our marks, but beat predicting no change between like cases. The others' mean misses were: HISS 0.36 eV (17%), r²SCAN 0.39 eV (18%). At the Si and Ge of a channel, its barriers counted from H₂ in the gas were on average 0.33 eV too low (21%), and its energies to free an H atom 0.48 eV too high (18%). Some of the measured barriers count from H₂ dissolved in the oxide, which could move that first error by 0.1 eV (6%) either way. Those are all in Si, SiGe, SiC or SiO₂, and no other material's, passivant's or step's energy was checked."}, {"for": ["+1"], "about": "Plane-wave PAW DFT, with waves that fade out about a cutoff of 510 eV and end at 561, the one k-point (¼, ¼, ¼) and 0.01 eV of Gaussian smearing. A learned potential proposed each route, and r²SCAN and HSE06 each relaxed its ends and its elastic band, unless a member's note says otherwise. The other hybrids are single points on HSE06's path, and the other functionals on r²SCAN's. Each member has its own lowest route, so the partner atoms can differ, as well as what the series changes. A route has a start and an end. Each is this route's own local minimum, with the reactants or the products side by side, and their lowest form can lie well under it. Against 10 measured activation energies of H₂'s reaction with dangling bonds and of the H's loss, with zero-point terms, HSE06 was 0.35 eV off on average (16% of their size). That missed our marks, but beat predicting no change between like cases. The others' mean misses were: HISS 0.36 eV (17%), r²SCAN 0.39 eV (18%). At the Si and Ge of a channel, its barriers counted from H₂ in the gas were on average 0.33 eV too low (21%), and its energies to free an H atom 0.48 eV too high (18%). Some of the measured barriers count from H₂ dissolved in the oxide, which could move that first error by 0.1 eV (6%) either way. Those are all in Si, SiGe, SiC or SiO₂, and no other material's, passivant's or step's energy was checked. For GeO₂ on Ge(001), the HSE06 barrier for holes from Ge into amorphous GeO₂, as a mean over its interfaces, is 0.64 eV (16%) under the median of 3 laboratories' measurements, which span 0.9 eV. "}], "members": [{"member": "no added charge", "note": "It breaks Ge3–Ge12 and Ge4–H194. It forms Ge3–H194 and Ge12–H194. In HSE06 and r²SCAN an atom over 5 Å away moves by over 0.4 Å between the ends, so the energies may include a change in the stack itself. In HSE06 the path passes a well of at least 0.33 eV, so it is more than one step, and only one of its tops was climbed. In r²SCAN the path passes a well of at least 0.26 eV, so it is more than one step, and only one of its tops was climbed. In r²SCAN another route's end, with the products placed otherwise, lies 0.15 eV under this one's, so the barrier from there is that much higher.", "HSE06": 1.77, "HISS": 2.04, "r²SCAN": 1.63, "RPBE": 1.34}, {"member": "+1", "note": "It breaks Ge3–Ge12 and Ge4–H194. It forms Ge3–H194 and Ge12–H194. In r²SCAN the path passes a well of at least 0.22 eV, so it is more than one step, and only one of its tops was climbed. The hybrids' values are single points on r²SCAN's path. In r²SCAN another route's end, with the products placed otherwise, lies 0.20 eV under this one's, so the barrier from there is that much higher. In HSE06, HISS and r²SCAN throughout the step a carrier stays in the stack's own bands, or on atoms further from the site, so the reacting atoms have another charge than the cell's, and the energies have no correction.", "HSE06": 1.77, "HISS": 2.03, "r²SCAN": 1.66}], "agreement": {"margin": 0.05, "all methods": {"on_each_member's_sign": {"agree": 2, "disagree": 0}, "on_each_pair's_order": {"agree": 0, "disagree": 0, "too_close_to_tell": 1}}, "HISS against HSE06": {"on_each_member's_sign": {"agree": 2, "disagree": 0}, "on_each_pair's_order": {"agree": 0, "disagree": 0, "too_close_to_tell": 1}, "mean_difference": 0.265, "mean_absolute_difference_as_percent_of_the_mean_size": 15.0, "mean_absolute_difference_in_changes_between_members_as_percent_of_their_mean_size": null}, "r²SCAN against HSE06": {"on_each_member's_sign": {"agree": 2, "disagree": 0}, "on_each_pair's_order": {"agree": 0, "disagree": 0, "too_close_to_tell": 1}, "mean_difference": -0.125, "mean_absolute_difference_as_percent_of_the_mean_size": 7.1, "mean_absolute_difference_in_changes_between_members_as_percent_of_their_mean_size": null}}}, {"quantity": "the reaction energy, in eV", "methods_and_checks": [{"for": ["no added charge"], "about": "Plane-wave PAW DFT, with waves that fade out about a cutoff of 510 eV and end at 561, the one k-point (¼, ¼, ¼) and 0.01 eV of Gaussian smearing. A learned potential proposed each route, and r²SCAN and HSE06 each relaxed its ends and its elastic band, unless a member's note says otherwise. The other hybrids are single points on HSE06's path, and the other functionals on r²SCAN's. Each member has its own lowest route, so the partner atoms can differ, as well as what the series changes. A route has a start and an end. Each is this route's own local minimum, with the reactants or the products side by side, and their lowest form can lie well under it. Against 10 measured activation energies of H₂'s reaction with dangling bonds and of the H's loss, with zero-point terms, HSE06 was 0.35 eV off on average (16% of their size). That missed our marks, but beat predicting no change between like cases. The others' mean misses were: HISS 0.36 eV (17%), r²SCAN 0.39 eV (18%). At the Si and Ge of a channel, its barriers counted from H₂ in the gas were on average 0.33 eV too low (21%), and its energies to free an H atom 0.48 eV too high (18%). Some of the measured barriers count from H₂ dissolved in the oxide, which could move that first error by 0.1 eV (6%) either way. Those are all in Si, SiGe, SiC or SiO₂, and no other material's, passivant's or step's energy was checked."}, {"for": ["+1"], "about": "Plane-wave PAW DFT, with waves that fade out about a cutoff of 510 eV and end at 561, the one k-point (¼, ¼, ¼) and 0.01 eV of Gaussian smearing. A learned potential proposed each route, and r²SCAN and HSE06 each relaxed its ends and its elastic band, unless a member's note says otherwise. The other hybrids are single points on HSE06's path, and the other functionals on r²SCAN's. Each member has its own lowest route, so the partner atoms can differ, as well as what the series changes. A route has a start and an end. Each is this route's own local minimum, with the reactants or the products side by side, and their lowest form can lie well under it. Against 10 measured activation energies of H₂'s reaction with dangling bonds and of the H's loss, with zero-point terms, HSE06 was 0.35 eV off on average (16% of their size). That missed our marks, but beat predicting no change between like cases. The others' mean misses were: HISS 0.36 eV (17%), r²SCAN 0.39 eV (18%). At the Si and Ge of a channel, its barriers counted from H₂ in the gas were on average 0.33 eV too low (21%), and its energies to free an H atom 0.48 eV too high (18%). Some of the measured barriers count from H₂ dissolved in the oxide, which could move that first error by 0.1 eV (6%) either way. Those are all in Si, SiGe, SiC or SiO₂, and no other material's, passivant's or step's energy was checked. For GeO₂ on Ge(001), the HSE06 barrier for holes from Ge into amorphous GeO₂, as a mean over its interfaces, is 0.64 eV (16%) under the median of 3 laboratories' measurements, which span 0.9 eV. "}], "members": [{"member": "no added charge", "note": "It breaks Ge3–Ge12 and Ge4–H194. It forms Ge3–H194 and Ge12–H194. In HSE06 and r²SCAN an atom over 5 Å away moves by over 0.4 Å between the ends, so the energies may include a change in the stack itself. In HSE06 the path passes a well of at least 0.33 eV, so it is more than one step, and only one of its tops was climbed. In r²SCAN the path passes a well of at least 0.26 eV, so it is more than one step, and only one of its tops was climbed. In r²SCAN another route's end, with the products placed otherwise, lies 0.15 eV under this one's, so the barrier from there is that much higher.", "HSE06": 1.27, "HISS": 1.47, "r²SCAN": 1.15, "RPBE": 0.92}, {"member": "+1", "note": "It breaks Ge3–Ge12 and Ge4–H194. It forms Ge3–H194 and Ge12–H194. In r²SCAN the path passes a well of at least 0.22 eV, so it is more than one step, and only one of its tops was climbed. The hybrids' values are single points on r²SCAN's path. In r²SCAN another route's end, with the products placed otherwise, lies 0.20 eV under this one's, so the barrier from there is that much higher. In HSE06, HISS and r²SCAN throughout the step a carrier stays in the stack's own bands, or on atoms further from the site, so the reacting atoms have another charge than the cell's, and the energies have no correction.", "HSE06": 1.28, "HISS": 1.46, "r²SCAN": 1.17}], "agreement": {"margin": 0.05, "all methods": {"on_each_member's_sign": {"agree": 2, "disagree": 0}, "on_each_pair's_order": {"agree": 0, "disagree": 0, "too_close_to_tell": 1}}, "HISS against HSE06": {"on_each_member's_sign": {"agree": 2, "disagree": 0}, "on_each_pair's_order": {"agree": 0, "disagree": 0, "too_close_to_tell": 1}, "mean_difference": 0.19, "mean_absolute_difference_as_percent_of_the_mean_size": 14.9, "mean_absolute_difference_in_changes_between_members_as_percent_of_their_mean_size": null}, "r²SCAN against HSE06": {"on_each_member's_sign": {"agree": 2, "disagree": 0}, "on_each_pair's_order": {"agree": 0, "disagree": 0, "too_close_to_tell": 1}, "mean_difference": -0.115, "mean_absolute_difference_as_percent_of_the_mean_size": 9.0, "mean_absolute_difference_in_changes_between_members_as_percent_of_their_mean_size": null}}}]}